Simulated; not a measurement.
{"step": "SiH4* + Cl* → SiH3* + HCl*", "covered_by": "Cl*, 11 in the cell, or 9.5 a nm²", "face": "NiSi₂(111)", "about": "Part of a network of reactions for the thermal atomic layer deposition of NiSi2 on itself. The slab was cut from the crystal at rev-vdW-DF2's lattice (a = 5.437 Å), and is 10.9 Å thick, with its lowest 50% of atoms held and Si outermost. In rev-vdW-DF2 it had the lowest surface energy of 18 endings of 9 low-index faces that aren't polar, each in its smallest cell, at chemical potentials midway between those of the film's equilibria with its two neighbouring solids. In rev-vdW-DF2's tests of this slab with Cl, CO and an adatom, a finer k-mesh than the energies' moved an energy of adsorption by up to 0.02 eV (2.5%), a wider cell (where the site was the same) by 0.009 eV (1.1%), and more held layers by 0.01 eV (1.2%), where the percentages are of those energies' mean size.", "method": "Plane-wave PAW DFT in our DFT code. rev-vdW-DF2 made the structures and vibrations, from starts that learned potentials proposed, and r²SCAN+rVV10, optB88-vdW and RPBE are single points on those structures. optB88-vdW is close kin to rev-vdW-DF2, so their agreement shows little. RPBE has no dispersion, so it binds large fragments too weakly, to the slab and to each other. A star marks what is adsorbed. Energies are electronic, with no zero-point energy unless they say so. PET-MAD ran with D3 dispersion. The slab is Ni36Si72, with its lowest 54 atoms held, in a cell of 1.15 nm² by 30 Å, with a dipole correction. Its k-mesh is 2×2 shifted for structures and 3×3 shifted for energies, which are extrapolated from a Gaussian smearing of 0.2 eV. Each energy had a search for lower electronic states. rev-vdW-DF2's also tested for a magnet, and the other methods have spin only where it found one. In a bond or a structure the slab's atoms are marked (s) and the layer's (l), and z is from the slab's highest atom under the layer alone. Atoms count as bonded within 1.22 times the sum of their covalent radii plus 0.1 Å, and hollows of different stacking aren't told apart. Wavenumbers are with the slab held still, so by the reduced mass the stretch of a bond to one of its atoms is too low, by up to about half where that atom is much the lighter. The layer is held still too, so the stretch of a heavy atom's bond to one of its light atoms can be several times too low. The layer's copies are spectators, and whatever the equation names is added to them. Every structure has that same count, which stay whole on the slab but are arranged anew, and its energy is taken against the layer alone, as its own search arranged it, which needn't be the lowest way. What is added can squeeze the spectators into the rest of a small cell, which can cost more than on a wide face at this coverage. Only a metal atom that is added, bare or in a complex, may bond to spectators, and not if one of its ligands is their like. Any other bond to one counts as another species, and so as another step. Whether such a layer would form, or last at a process's temperature, isn't tested here. Each reactant and product is at its lowest found, in a cell of its own with the whole layer. But SiH4* was sought by landing the free molecule, so a lower form may lie behind a barrier. A path may pass through such a form, and the values still count from the given one.", "the_layer_alone_in_rev-vdW-DF2": {"copies_by_their_bonds": {"Cl to 1 Si": 9, "Cl to 1 Ni and 1 Si": 2}, "it_rebuilds_the_face": "It moves atoms of the slab by up to about 1.1 Å."}, "search": "The learned potential PET-MAD began 18 scans and 40 guesses with the bonds half made, tried tops in 80 further arrangements of the spectators, and refined the lowest. DFT tried 1 of its lowest paths, and a lower one may exist. Moves between sites, of the spectators too, are taken to be faster than the step.", "known_errors": ["Against 15 barriers of small molecules on Ru, Rh, Ir and NiAl, derived from measurements (three are those of functionals that match molecular beams, one of them RPBE), the mean absolute error was 0.41 eV (46% of the mean size) in rev-vdW-DF2, 0.50 (55%) in r²SCAN+rVV10, 0.35 (39%) in optB88-vdW and 0.16 (18%) in RPBE. On average rev-vdW-DF2 put the 7 from the gas 0.56 eV (77%) too low, the 5 splittings on the surface 0.29 eV (31%) too low and the 3 recombinations 0.28 eV (22%) too high. In rev-vdW-DF2, 29 differences between them of over 0.2 eV (0.87 on average) were 58% off, and 86% had the right sign. So rev-vdW-DF2 missed our pass mark (0.2 eV and 25%, with differences under 50% off and 85% right in sign). RPBE met it. Trends between faces are barely tested. No measured case had a halogen, a precursor or a large ligand, or was on Mo or a silicide.", "That check is of clean faces. Among spectators only two values were checked, water's binding among O on Ru and CO's barrier to burning among O on Rh (with 0.44 of a layer, against the measured 0.5), and the mean absolute error was 0.18 eV (20% of the mean size) in rev-vdW-DF2, 0.33 (37%) in r²SCAN+rVV10, 0.18 (21%) in optB88-vdW and 0.27 (30%) in RPBE. These are too few for a pass.", "A lower arrangement may exist. A fragment that is no step's reactant has seldom had such a start.", "Of 161 random states and tops on covered faces, a search twice as long from another seed found one lower by over 0.1 eV for 29 (18%), by 1.12 eV at most, and only a higher one for 25. It found one for 1 of the 2 that had none.", "In 14 random cases with no spin in the narrower cells, VASP's r²SCAN+rVV10 gave the saddles' heights over their two ends within 0.008 eV of this program's on average (1.0% of their mean size), and 0.04 eV at worst."], "outcome": "The top is a saddle that was converged on DFT's forces, with a negative curvature along its mode. DFT relaxations from its two sides gave the structures before and after it. Those could stop at 0.05 eV/Å, so either may be a shelf and no true minimum.", "top_above_the_reactants_eV": {"covered": {"rev-vdW-DF2": 2.89, "r²SCAN+rVV10": 3.03, "optB88-vdW": 3.05, "RPBE": 3.72, "range": "0.83 eV, 26% of their mean size (0.16 eV without RPBE)"}}, "top_above_the_products_eV": {"covered": {"rev-vdW-DF2": 2.26, "r²SCAN+rVV10": 2.41, "optB88-vdW": 2.34, "RPBE": 2.91, "range": "0.65 eV, 26% of their mean size (0.15 eV without RPBE)"}}, "reaction_energy_eV": {"covered": {"rev-vdW-DF2": 0.63, "r²SCAN+rVV10": 0.62, "optB88-vdW": 0.71, "RPBE": 0.81, "range": "0.19 eV, 27% of their mean size (0.09 eV without RPBE)", "signs": "agree"}, "clean": {"rev-vdW-DF2": 0.66, "r²SCAN+rVV10": 0.66, "optB88-vdW": 0.73, "RPBE": 0.64}}, "rates": {"about": "By transition-state theory, at kT/h over the highest in free energy of the top and the two sides, with no tunnelling, diffusion or count of equivalent paths. Where two fragments meet, a constant is per site, and is to be multiplied by both coverages. The adsorbate's atoms vibrate harmonically on a rigid slab, with imaginary modes and those under 50 cm⁻¹ raised to that, which understates the entropy of what is loosely bound. They leave out the layer's own vibrations and the entropy of its arrangements.", "°C": [200, 300, 400], "forward": {"rev-vdW-DF2_zero_point_change_to_the_top_eV": -0.04, "rev-vdW-DF2_prefactor_over_the_top_at_300_°C_per_s": "1.6e+10", "log10_rate_constant_per_s": {"rev-vdW-DF2": [-20.2, -14.9, -11.2], "r²SCAN+rVV10": [-21.6, -16.1, -12.2], "optB88-vdW": [-21.9, -16.3, -12.4], "RPBE": [-29.0, -22.2, -17.4], "range": [8.8, 7.3, 6.2], "range_without_RPBE": [1.7, 1.4, 1.2]}}, "backward": {"rev-vdW-DF2_zero_point_change_to_the_top_eV": -0.04, "rev-vdW-DF2_prefactor_over_the_top_at_300_°C_per_s": "8.1e+10", "log10_rate_constant_per_s": {"rev-vdW-DF2": [-12.7, -8.6, -5.8], "r²SCAN+rVV10": [-14.3, -10.0, -6.9], "optB88-vdW": [-13.6, -9.3, -6.4], "RPBE": [-19.6, -14.3, -10.6], "range": [6.9, 5.7, 4.8], "range_without_RPBE": [1.6, 1.4, 1.1]}}}, "in_rev-vdW-DF2": {"apart": {"SiH4*": "it lies clear of the slab", "Cl*": "Cl to 1 Ni and 1 Si", "HCl*": "it lies clear of the slab", "SiH3*": "Si to 1 Si"}, "along_the_path": {"before": {"eV_against_the_top_on_the_structures_mesh": -1.98, "parting_Si1–H5_Å": 1.49, "forming_H5–Cl6_Å": 3.0, "bonded": "Cl to 1 Si"}, "top": {"eV_against_the_top_on_the_structures_mesh": 0.0, "parting_Si1–H5_Å": 1.91, "forming_H5–Cl6_Å": 1.46, "bonded": "Si to 1 Si; Cl to 1 Si"}, "after": {"eV_against_the_top_on_the_structures_mesh": -1.88, "parting_Si1–H5_Å": 3.03, "forming_H5–Cl6_Å": 1.29, "bonded": "Si to 1 Si"}}, "at_the_top": {"bonds_to_the_slab_Å": {"Si1–Si(s)": [2.81], "Cl6–Si(s)": [2.43]}, "own_bonds_Å": {"Si1–H2": 1.49, "Si1–H3": 1.49, "Si1–H4": 1.47, "H5–Cl6": 1.46}, "bader_charge_e": -0.06, "bader_charges_e": {"Si1": 2.05, "H2": -0.63, "H3": -0.63, "H4": -0.62, "H5": 0.15, "Cl6": -0.38}, "work_function_eV": {"the_layer_alone": 5.68, "with_it": 5.29}, "wavenumbers_cm-1": "289i 117 131 147 169 234 308 418 461 578 766 895 920 952 995 2163 2182 2292", "to_the_nearest_spectators_Å": ["H4–Cl(l) 2.37", "Cl6–Cl(l) 2.92", "Cl6–Cl(l) 3.09"]}}, "notes": ["The clean face's top is no saddle.", "The two faces' tops are bound in unlike ways, so their difference includes a change of path."], "notes_on_the_results": {"doubts": ["SiH4*, with the layer, moves an atom of the slab by about 1.06 Å, so it doesn't simply lie on the face as that was cut.", "Cl*, with the layer, moves an atom of the slab by about 1.11 Å, so it doesn't simply lie on the face as that was cut.", "HCl*, with the layer, moves an atom of the slab by about 1.05 Å, so it doesn't simply lie on the face as that was cut.", "SiH3*, with the layer, moves an atom of the slab by about 1.11 Å, so it doesn't simply lie on the face as that was cut.", "The top, with the layer, moves an atom of the slab by about 1.12 Å, so it doesn't simply lie on the face as that was cut."]}, "run_times": ["a search for a fragment's layers with the learned potential PET-MAD (126 atoms): 3,204 s on 16 vCPUs (AMD EPYC).", "anneals by molecular dynamics, and relaxations with a learned potential, and not DFT (119 atoms): 71 s on one shared H100.", "relaxations with a learned potential, and not DFT (119 atoms): 1 s on one shared H100.", "rev-vdW-DF2 relaxation of a slab in our DFT code, 5 runs (119 atoms): 93 to 132 s each on 16 vCPUs (AMD EPYC).", "rev-vdW-DF2 single point on a slab in our DFT code, with a search for lower electronic states, 4 runs (119 to 125 atoms): 76 to 931 s each on 16 vCPUs (AMD EPYC, Intel Xeon).", "a search for a fragment's poses with the learned potential PET-MAD (113 atoms): 165 s on 16 vCPUs (AMD EPYC).", "a search for a step's saddles with the learned potential PET-MAD, 2 runs (114 to 125 atoms): 3,016 to 4,712 s each on 16 vCPUs (AMD EPYC, Intel Xeon).", "a search for a fragment's poses among spectators with the learned potential PET-MAD (124 atoms): 596 s on 16 vCPUs (AMD EPYC).", "rev-vdW-DF2 search for a saddle and its ends in our DFT code, with the learned potential PET-MAD choosing the steps (125 atoms): 967 s on 16 vCPUs (Intel Xeon).", "r²SCAN+rVV10 single point on a slab in our DFT code, with a search for lower electronic states, 2 runs (119 to 125 atoms): 250 to 258 s each on 16 vCPUs (AMD EPYC, Intel Xeon).", "optB88-vdW single point on a slab in our DFT code, with a search for lower electronic states, 2 runs (119 to 125 atoms): 61 to 74 s each on 16 vCPUs (AMD EPYC).", "RPBE single point on a slab in our DFT code, with a search for lower electronic states, 2 runs (119 to 125 atoms): 58 to 71 s each on 16 vCPUs (AMD EPYC, Intel Xeon).", "rev-vdW-DF2 force constants of an adsorbate by finite differences in our DFT code (125 atoms): 685 s on 16 vCPUs (AMD EPYC)."]}